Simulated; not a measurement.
{"material": "amorphous SiO₂/largely crystalline HfO₂ with an oxide layer of 75% Dy and 25% Sc", "family": "dipole layers between amorphous silica and largely crystalline hafnia", "design": {"dopant": "Sc", "codopant": "Dy", "share": 75}, "added_cations_1e14_per_cm2": {"Dy": 5.44, "Sc": 1.81}, "method": "Learned potentials made this structure. NEP89 quenched the two films, and PET-MAD relaxed them, and then, with every mass set to 25 u, melted the middle of the stack at 5000 K, held it at 3200 K for 4.5 ps, cooled it to 1400 K in 9 ps and then to 100 K, and relaxed it. r²SCAN in our DFT code at 500 eV (PAW, Γ point, dipole correction) then relaxed it for up to 12 steps, towards 0.12 eV/Å. Atoms tagged 0 stayed where the potentials put them, and those tagged 2 moved as one body. The undoped stacks' and crystalline oxides' values were calculated beforehand in our DFT code, with the same PAW files. A threshold shift is the vacuum step of a blank, which is the same stack with a layer of HfO₂, less this stack's. The learned potential is poor for open 4f shells, so it melted Y in place of Dy, and only the DFT relaxation tells the two apart. There Dy is trivalent, with its 4f electrons held in the core, so their levels are left out of the gap.", "check_against_measurements": "This method missed its check: for six elements, differences between mean shifts were 0.32 V off, where 0.25 was allowed and predicting no change gives 0.44. That supports a large change's direction, and not its size. The other quantities are unchecked. Measured with Dy alone, in other stacks: about −0.25 V from a 1 nm cap, of which an unknown share reached the interface (Van Elshocht et al., Journal of Vacuum Science and Technology B 27, 209, 2009). Measured with Sc alone, in other stacks: −0.05 V for a whole film of its oxide, with fixed charge taken out (Adachi et al., ECS Transactions 11(4), 157, 2007).", "limits": "There is no silicon channel, gate metal or fixed charge, and the layer was put at the interface by hand. The potentials have no explicit long-range electrostatics. PET-MAD's energies favour large dipoles more than r²SCAN's do, so it probably exaggerates differences between layers. The slab's free faces can set its gap. The melt's height is fixed by an assumed volume for each oxide, which the added thickness mostly repeats.", "note": "This is one small glass. Its step scatters from glass to glass by 0.6 to 1.2 V, depending on the layer, so only the mean of many is a prediction. A state's shares are as our DFT code divides it among the atoms, and another division would give other shares.", "caution": "Some of these results are doubtful; see the notes after them.", "zero_of_the_shifts": "The blank only adds HfO₂ to HfO₂, which should shift nothing, yet its vacuum step lies 0.26 ± 0.05 V from that of the stack with no layer, for an unknown cause. So the zero of these shifts is unsure by about that much, and those from the blank were mostly more negative than the measured ones.", "threshold_shift_of_all_cells_V": {"mean": -0.432, "standard_error": 0.078, "cells": 127, "mean_from_the_stack_with_no_layer": -0.169}, "r2SCAN": {"vacuum_step_hafnia_less_silica_eV": -1.912, "slab_gap_eV": 3.928, "highest_filled_state_shares": {"O": 0.95, "Si": 0.05, "Hf": 0.0, "Dy": 0.0, "Sc": 0.0}, "lowest_empty_state_shares": {"O": 0.4, "Si": 0.0, "Hf": 0.6, "Dy": 0.0, "Sc": 0.0}, "threshold_shift_V": 0.294, "largest_force_left_eV_per_angstrom": 0.111, "dopants": {"Dy": {"effective_coordination_number": 5.54, "oxygen_bond_angstrom": 2.261, "share_of_its_oxygens_on_Si": 0.4, "share_of_its_oxygens_on_Hf": 0.6}, "Sc": {"effective_coordination_number": 4.57, "oxygen_bond_angstrom": 2.036, "share_of_its_oxygens_on_Si": 0.2, "share_of_its_oxygens_on_Hf": 0.7}}, "Si_O_Si_bridges": 44, "oxygens_on_one_Si": 9, "O_O_bonds": 0}, "structure_from_the_learned_potentials": {"cell_angstrom": [10.5, 10.5, 29.0], "elements": "O O O O O O Si Si O Si Si O Si Si O O O Si O O O O O Si O Si O O O O O O Si O O Si Si Si O Si O O O O Si O O O Si O O Si Si Si O Si O O O Si O Si O O O Si O O O Si O O O Hf O Hf O O Hf O O O O O Hf Hf O O O O O O Hf O Hf O O O O Hf O O O O O O Hf Hf Hf Hf O O Hf O O O Hf Hf O O O Hf O O O Hf Hf Hf O Hf O O O Hf Hf O O Hf O O O O O Hf O O Dy Dy O O O Dy O O O Dy Dy O Sc O Sc O O Dy", "tags": "01001011010111000000111110000110010111011001010100001110001000111111111121122112221212221211211211112221111212112222212221212222212112111211211111111111111111111111", "positions_angstrom": [[6.141, 8.973, 7.35], [3.861, 5.537, 15.701], [9.391, 1.949, 9.11], [10.166, 5.298, 6.304], [0.971, 7.635, 9.818], [6.963, 2.756, 8.462], [8.348, 3.202, 9.246], [9.987, 9.407, 14.715], [1.742, 6.793, 5.532], [4.995, 8.396, 10.056], [8.683, 5.002, 6.91], [9.01, 0.537, 11.233], [9.433, 1.286, 12.624], [3.001, 9.982, 13.492], [5.403, 3.307, 6.504], [3.148, 7.397, 7.708], [1.824, 9.548, 8.033], [3.17, 6.574, 6.304], [3.683, 3.306, 8.482], [4.172, 9.455, 9.099], [5.389, 9.234, 11.342], [9.867, 0.109, 13.655], [9.589, 5.986, 10.712], [3.066, 3.937, 9.931], [6.229, 7.495, 9.48], [0.199, 6.823, 6.054], [8.494, 9.266, 6.626], [4.538, 7.1, 5.575], [6.724, 8.22, 5.054], [2.54, 2.683, 10.832], [2.752, 8.388, 13.096], [7.877, 6.436, 6.688], [0.592, 8.653, 8.62], [1.743, 5.007, 9.922], [10.077, 9.801, 9.103], [9.042, 0.438, 9.604], [0.728, 6.201, 10.509], [5.728, 10.35, 12.438], [7.638, 0.006, 8.864], [8.258, 5.974, 11.716], [5.805, 1.301, 11.835], [3.407, 5.007, 6.555], [8.854, 4.558, 8.483], [1.172, 6.401, 12.058], [5.357, 8.448, 5.993], [2.453, 3.097, 13.454], [4.016, 9.436, 6.335], [7.983, 7.441, 12.437], [8.147, 7.855, 5.844], [7.968, 3.675, 6.224], [6.979, 1.038, 6.516], [7.304, 10.127, 7.337], [1.992, 2.08, 12.232], [5.455, 6.026, 9.926], [2.358, 10.384, 14.881], [4.506, 4.257, 7.471], [0.11, 7.644, 7.456], [5.345, 5.358, 8.384], [8.459, 2.302, 13.389], [3.329, 9.028, 7.783], [9.567, 7.525, 5.076], [6.842, 2.643, 6.852], [8.055, 3.367, 10.784], [9.624, 5.038, 15.552], [4.183, 7.005, 10.466], [7.4, 8.314, 13.682], [4.456, 4.529, 10.63], [1.651, 6.074, 14.35], [6.755, 5.583, 11.027], [1.53, 7.342, 13.321], [8.562, 8.515, 14.874], [2.406, 0.525, 12.352], [10.381, 3.541, 23.944], [3.457, 9.008, 18.368], [0.512, 2.961, 15.652], [10.379, 10.231, 22.418], [5.129, 9.113, 22.131], [6.942, 5.169, 20.199], [5.169, 6.368, 19.79], [5.128, 6.391, 21.932], [5.13, 3.861, 22.122], [6.877, 3.542, 23.941], [4.94, 4.918, 18.302], [8.629, 9.116, 22.126], [5.106, 1.106, 19.852], [6.879, 4.98, 22.412], [10.382, 6.347, 23.884], [10.377, 1.098, 23.895], [6.635, 2.226, 19.33], [1.628, 9.111, 22.127], [10.428, 5.341, 20.334], [1.293, 2.604, 18.31], [1.628, 7.639, 23.515], [3.335, 10.405, 20.274], [3.153, 3.892, 18.313], [8.63, 3.866, 22.129], [5.182, 10.23, 18.338], [0.396, 8.282, 13.978], [6.861, 5.542, 16.258], [6.908, 9.062, 18.772], [5.137, 1.14, 21.934], [8.629, 6.394, 21.929], [3.376, 8.787, 23.946], [6.849, 10.418, 20.351], [10.252, 7.839, 19.816], [8.568, 10.302, 18.383], [5.279, 6.829, 16.106], [1.629, 2.392, 23.52], [8.72, 6.508, 19.815], [5.128, 7.64, 23.518], [5.639, 3.706, 13.919], [10.433, 0.333, 20.194], [10.381, 4.978, 22.412], [3.38, 6.345, 23.887], [1.634, 6.388, 21.929], [10.377, 8.788, 23.942], [3.379, 10.225, 22.417], [10.253, 8.938, 18.001], [6.878, 6.348, 23.886], [6.879, 8.789, 23.944], [8.63, 1.146, 21.934], [1.727, 1.182, 19.741], [1.631, 3.859, 22.125], [10.403, 10.056, 16.156], [3.38, 3.539, 23.942], [3.38, 4.977, 22.413], [8.628, 7.644, 23.514], [5.131, 2.394, 23.516], [3.382, 1.097, 23.887], [8.552, 1.246, 19.784], [1.625, 1.139, 21.937], [6.914, 7.691, 20.182], [5.587, 7.583, 18.034], [6.879, 10.232, 22.419], [10.033, 3.698, 17.306], [3.552, 2.395, 19.609], [3.253, 5.17, 20.238], [8.63, 2.393, 23.521], [3.572, 7.659, 19.84], [8.251, 3.022, 16.66], [6.884, 1.099, 23.895], [9.243, 2.868, 19.033], [1.652, 7.988, 18.324], [1.554, 6.518, 19.82], [1.662, 5.284, 18.045], [8.64, 5.014, 12.986], [7.045, 4.041, 18.217], [1.688, 1.267, 16.273], [3.467, 2.876, 16.559], [3.635, 8.13, 16.543], [10.428, 7.525, 16.608], [0.303, 4.268, 13.836], [4.584, 10.231, 13.589], [1.929, 10.472, 18.117], [0.336, 2.224, 12.366], [7.682, 3.849, 14.728], [6.15, 3.342, 11.719], [8.378, 7.857, 18.012], [3.892, 3.767, 14.783], [6.197, 7.628, 14.537], [8.702, 6.597, 16.361], [8.918, 5.352, 18.097], [7.078, 9.81, 13.188], [1.943, 6.753, 16.396]]}, "structure_after_r2SCAN": {"cell_angstrom": [10.5, 10.5, 29.0], "elements": "O O O O O O Si Si O Si Si O Si Si O O O Si O O O O O Si O Si O O O O O O Si O O Si Si Si O Si O O O O Si O O O Si O O Si Si Si O Si O O O Si O Si O O O Si O O O Si O O O Hf O Hf O O Hf O O O O O Hf Hf O O O O O O Hf O Hf O O O O Hf O O O O O O Hf Hf Hf Hf O O Hf O O O Hf Hf O O O Hf O O O Hf Hf Hf O Hf O O O Hf Hf O O Hf O O O O O Hf O O Dy Dy O O O Dy O O O Dy Dy O Sc O Sc O O Dy", "tags": "01001011010111000000111110000110010111011001010100001110001000111111111121122112221212221211211211112221111212112222212221212222212112111211211111111111111111111111", "positions_angstrom": [[6.141, 8.973, 7.35], [4.035, 5.402, 15.756], [9.391, 1.949, 9.11], [10.166, 5.298, 6.304], [0.96, 7.613, 9.815], [6.963, 2.756, 8.462], [8.348, 3.199, 9.244], [10.31, 9.155, 14.629], [1.742, 6.793, 5.532], [5.098, 8.447, 10.014], [8.683, 5.002, 6.91], [9.007, 0.474, 11.227], [9.692, 1.054, 12.581], [3.156, 9.749, 13.257], [5.403, 3.307, 6.504], [3.148, 7.397, 7.708], [1.824, 9.548, 8.033], [3.17, 6.574, 6.304], [3.683, 3.306, 8.482], [4.172, 9.455, 9.099], [5.668, 9.357, 11.185], [10.148, -0.25, 13.453], [9.566, 5.906, 10.596], [3.051, 3.942, 9.885], [6.273, 7.498, 9.395], [0.199, 6.823, 6.054], [8.494, 9.266, 6.626], [4.538, 7.1, 5.575], [6.724, 8.22, 5.054], [2.671, 2.617, 10.741], [2.892, 8.168, 12.822], [7.877, 6.436, 6.688], [0.592, 8.653, 8.62], [1.706, 4.954, 9.841], [10.077, 9.801, 9.103], [9.041, 0.43, 9.597], [0.684, 6.146, 10.429], [5.916, 10.285, 12.467], [7.638, 0.006, 8.864], [8.269, 5.896, 11.633], [5.972, 1.317, 12.1], [3.407, 5.007, 6.555], [8.854, 4.558, 8.483], [1.088, 6.251, 11.993], [5.357, 8.448, 5.993], [2.603, 2.787, 13.351], [4.016, 9.436, 6.335], [8.086, 7.396, 12.3], [8.147, 7.855, 5.844], [7.968, 3.675, 6.224], [6.979, 1.038, 6.516], [7.304, 10.127, 7.337], [2.217, 1.835, 12.073], [5.475, 6.074, 9.895], [2.365, 10.17, 14.558], [4.506, 4.257, 7.471], [0.11, 7.644, 7.456], [5.345, 5.358, 8.384], [9.01, 2.21, 13.461], [3.329, 9.028, 7.783], [9.567, 7.525, 5.076], [6.842, 2.643, 6.852], [8.012, 3.345, 10.778], [9.82, 4.818, 15.344], [4.275, 7.09, 10.507], [7.612, 8.211, 13.616], [4.385, 4.6, 10.607], [2.102, 5.707, 14.104], [6.743, 5.567, 10.963], [1.783, 7.043, 13.197], [8.859, 8.296, 14.724], [2.728, 0.307, 12.058], [10.624, 3.315, 23.744], [3.702, 8.83, 18.192], [0.723, 2.727, 15.476], [10.622, 10.006, 22.218], [5.372, 8.887, 21.931], [7.189, 4.946, 20.013], [5.38, 6.142, 19.617], [5.371, 6.165, 21.732], [5.373, 3.636, 21.922], [7.12, 3.316, 23.741], [5.2, 4.7, 18.147], [8.872, 8.891, 21.926], [5.339, 0.915, 19.656], [7.122, 4.754, 22.212], [10.624, 6.122, 23.684], [10.62, 0.872, 23.695], [6.897, 2.003, 19.163], [1.871, 8.886, 21.927], [10.67, 5.122, 20.133], [1.533, 2.48, 18.114], [1.871, 7.413, 23.315], [3.58, 10.207, 20.093], [3.371, 3.755, 18.076], [8.873, 3.641, 21.929], [5.431, 10.043, 18.156], [0.79, 7.909, 14.171], [7.051, 5.334, 16.103], [7.106, 8.841, 18.626], [5.38, 0.915, 21.734], [8.872, 6.168, 21.729], [3.619, 8.562, 23.746], [7.081, 10.203, 20.172], [10.459, 7.612, 19.668], [8.74, 10.082, 18.19], [5.485, 6.663, 16.008], [1.872, 2.167, 23.32], [8.938, 6.261, 19.626], [5.371, 7.415, 23.318], [5.689, 3.748, 13.727], [10.703, 0.089, 19.908], [10.624, 4.752, 22.212], [3.622, 6.119, 23.687], [1.876, 6.163, 21.729], [10.62, 8.563, 23.742], [3.622, 10.0, 22.217], [10.392, 8.731, 17.892], [7.121, 6.122, 23.686], [7.122, 8.564, 23.744], [8.873, 0.92, 21.734], [1.994, 1.017, 19.499], [1.874, 3.634, 21.925], [10.654, 9.83, 16.065], [3.623, 3.313, 23.742], [3.623, 4.752, 22.212], [8.871, 7.418, 23.314], [5.374, 2.168, 23.316], [3.624, 0.871, 23.687], [8.784, 1.015, 19.588], [1.868, 0.913, 21.737], [7.115, 7.471, 20.037], [5.759, 7.393, 17.897], [7.122, 10.006, 22.219], [10.213, 3.465, 17.093], [3.818, 2.209, 19.336], [3.482, 4.95, 20.043], [8.872, 2.168, 23.321], [3.778, 7.433, 19.65], [8.432, 2.825, 16.445], [7.126, 0.873, 23.694], [9.469, 2.619, 18.814], [1.856, 7.927, 18.172], [1.78, 6.358, 19.612], [1.934, 5.205, 17.838], [8.63, 4.935, 12.897], [7.266, 3.812, 18.04], [2.046, 1.131, 16.029], [3.665, 2.75, 16.295], [3.844, 8.007, 16.346], [10.587, 7.255, 16.591], [0.368, 3.898, 13.66], [4.728, 9.944, 13.527], [2.372, 10.422, 17.863], [0.576, 1.893, 12.147], [7.754, 3.697, 14.549], [6.026, 3.335, 11.548], [8.543, 7.615, 17.872], [3.924, 3.809, 14.57], [6.442, 7.497, 14.479], [8.894, 6.367, 16.188], [9.127, 5.115, 17.905], [7.258, 9.734, 13.226], [2.114, 6.678, 16.156]]}, "notes_on_the_results": {"known_limit": "Where our DFT code holds a lanthanide's 4f shell in the core, it uses pslibrary's PAW files with an added f projector. That projector was set by agreement with VASP, so a repeat in VASP isn't wholly independent. "}, "run_times": ["melt and quench of 2 cells with the learned potential PET-MAD, 64 runs (164 atoms): 2,870 to 5,125 s each on 4 vCPUs (AMD EPYC).", "r²SCAN relaxation in our DFT code, 128 runs (164 atoms): 122 to 1,159 s each on 16 vCPUs (AMD EPYC, Intel Xeon).", "HSE06 single point in our DFT code, 4 runs (164 atoms): 461 to 818 s each on 16 vCPUs (AMD EPYC, Intel Xeon)."]}